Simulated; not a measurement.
{"property": "how strain changes a point defect's energies", "host": "hcp Ru", "formula": "Ru", "defect": "Y on a site of Ru", "symbol": "Y_Ru", "method": "Plane-wave PAW DFT, in a supercell of 96 sites with 6×6×6 k-points, Methfessel–Paxton smearing of 0.2 eV and the defect's own symmetry, at 0 K and without vibrations, dispersion or spin–orbit coupling. It started on that site and was rattled and relaxed, and no other site was searched. PBEsol relaxed the atoms to 0.005 eV/Å without strain, and to 0.01 at each strain of the series. r²SCAN and RPBE each moved the atoms again, without strain. Each method has its own lattice and elastic constants, and its cutoff's middle is 390 eV in PBEsol, 450 eV in r²SCAN and 390 eV in RPBE. Each relaxed cell was searched for lower electronic states of that symmetry. A strained one starts from the unstrained structure and magnetic order, so another form may come lower under strain. Dipoles come from the stress less the perfect supercell's, averaged over the defect's own symmetry.", "known_error": "On about 4×4×4 k-points the main method (PBEsol, or RPBE in Fe, Co and Ni) missed 63 measured volumes of solutes and vacancies in elemental metals by just over 25% of their mean size on average, with every clear sign right, which narrowly fails a mark that was set beforehand. It was worst in iron and for both vacancies that were checked, whose contractions came out about twice the measured ones. No compound was checked. The series' departures from straight lines depend on the k-mesh, and are unsure.", "definitions": "Strain and stress are positive in tension. The conventional cell's a lies along x and its b in the plane of x and y, and tensors are listed as xx, yy, zz, yz, xz and xy. The elastic dipole is minus the formation energy's slope in the strain, with the atoms' chemical potentials fixed. The relaxation volume is that energy's slope in the pressure, where 1 Å³ is 6.24 meV/GPa. It's the crystal's change of volume at a fixed number of sites. An atom's listed neighbours are only its nearest, and may leave out bonds that are over about a tenth longer. Under biaxial strain the crystal is a film on the named plane with a free face, and under uniaxial stress a bar along the named direction with free sides, both by linear elasticity.", "notes": ["In this host the slopes under biaxial strain or uniaxial stress may depend on the k-mesh. In three of eight repeats on a finer k-mesh in non-cubic metals, a single defect's slope under biaxial strain or uniaxial stress moved by 12 to 17%, while its volume held."], "host_crystal": {"space_group": "P6_3/mmc", "a_b_c_Å": {"PBEsol": [2.691, 2.691, 4.247], "r²SCAN": [2.704, 2.704, 4.262], "RPBE": [2.734, 2.734, 4.312]}, "volume_per_atom_Å3": {"PBEsol": 13.32, "r²SCAN": 13.49, "RPBE": 13.96}, "bulk_modulus_GPa": {"PBEsol": 347, "r²SCAN": 338, "RPBE": 296}, "elastic_constants_in_PBEsol_GPa": {"C11": 630, "C12": 203, "C13": 189, "C33": 711, "C44": 209, "C66": 214}}, "structure_in_PBEsol": {"point_group_within_0.04_Å": "-6m2", "in_words": "One Y has 12 Ru at 2.73 to 2.77 Å, and lies on a site of Ru, which in the perfect crystal has 12 neighbours at a mean 2.66 Å.", "nearest_atoms_Å": ["Y 0.00 0.00 0.00", "Ru 1.39 -0.80 2.21", "Ru 1.39 -0.80 -2.21", "Ru 0.00 1.61 2.21", "Ru -1.39 -0.80 2.21", "Ru 0.00 1.61 -2.21", "Ru -1.39 -0.80 -2.21", "Ru -1.39 2.40 0.00", "Ru -2.77 0.00 0.00", "Ru 1.38 -2.40 0.00", "Ru 2.77 0.00 0.00", "Ru -1.38 -2.40 0.00", "Ru 1.39 2.40 0.00"]}, "Bader_charges_and_volumes_in_PBEsol": "Y +1.33 e and 11.7 Å³", "elastic_dipole_eV": {"PBEsol": [17.7, 17.7, 24.5, 0.0, 0.0, 0.0], "r²SCAN": [18.7, 18.7, 26.0, 0.0, 0.0, 0.0], "RPBE": [17.3, 17.3, 23.8, 0.0, 0.0, 0.0]}, "relaxation_volume_Å3": {"PBEsol": 9.1, "r²SCAN": 9.9, "RPBE": 10.4}, "slopes_of_the_formation_energy": {"meV_per_%_of_biaxial_strain": {"(0 0 1)": {"PBEsol": -224, "r²SCAN": -234, "RPBE": -223}}, "meV_per_%_of_strain_under_uniaxial_stress": {"[1 0 0]": {"PBEsol": -82, "r²SCAN": -86, "RPBE": -83}}}, "agreement_of_the_methods": "Each of the defect's volumes and slopes has 3 methods. Of the 3 that aren't close to zero, they agree on every sign, and their range is a median 5% of the largest size.", "series_in_PBEsol": {"hydrostatic_pressure": {"volume_change_%": [-1.5, 0.0, 1.5], "pressure_GPa": [5.41, 0.0, -5.01], "defect": {"change_in_formation_energy_meV": [297, 0, -297], "mean_distance_from_Y_to_its_12_nearest_Ru_Å": [2.734, 2.753, 2.771]}}, "biaxial_strain_on_(0 0 1)": {"strain_%": [-2.0, -1.0, 0.0, 1.0, 2.0], "stress_GPa": [-16.55, -7.79, 0.0, 6.87, 12.88], "volume_change_per_unit_strain": 1.47, "defect": {"change_in_formation_energy_meV": [451, 224, 0, -226, -459], "mean_distance_from_Y_to_its_12_nearest_Ru_Å": [2.719, 2.736, 2.753, 2.77, 2.788]}}, "uniaxial_stress_along_[1 0 0]": {"strain_%": [-1.0, 0.0, 1.0], "stress_GPa": [-5.65, 0.0, 5.15], "volume_change_per_unit_strain": 0.54, "defect": {"change_in_formation_energy_meV": [80, 0, -86], "mean_distance_from_Y_to_its_12_nearest_Ru_Å": [2.746, 2.753, 2.759]}}}, "run_times": ["PBEsol relaxation, in the DFT code (96 atoms): 48 s on 32 vCPUs (AMD EPYC).", "PBEsol relaxation and search for lower states of the perfect supercell, in the DFT code (96 atoms): 78 s on 32 vCPUs (AMD EPYC).", "PBEsol relaxation and search for lower states, in the DFT code (96 atoms): 457 s on 32 vCPUs (AMD EPYC).", "PBEsol relaxations and searches for lower states under strain of the perfect supercell, in the DFT code, 3 runs (96 atoms): 152 to 347 s each on 32 vCPUs (AMD EPYC).", "PBEsol relaxations and searches for lower states under strain, in the DFT code, 3 runs (96 atoms): 693 to 1,557 s each on 32 vCPUs (AMD EPYC, Intel Xeon).", "r²SCAN relaxation and search for lower states of the perfect supercell, in the DFT code (96 atoms): 107 s on 32 vCPUs (AMD EPYC).", "r²SCAN relaxation and search for lower states, in the DFT code (96 atoms): 636 s on 32 vCPUs (AMD EPYC).", "RPBE relaxation and search for lower states of the perfect supercell, in the DFT code (96 atoms): 71 s on 32 vCPUs (AMD EPYC).", "RPBE relaxation and search for lower states, in the DFT code (96 atoms): 424 s on 32 vCPUs (AMD EPYC)."]}